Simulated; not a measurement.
{"material": "amorphous SiO₂/largely crystalline HfO₂ with an oxide layer of W, at 10.9×10¹⁴ cations/cm²", "family": "thinner and thicker dipole layers between amorphous silica and largely crystalline hafnia", "design": {"dopant": "W", "codopant": null, "share": 50, "cations": 12}, "added_cations_1e14_per_cm2": {"W": 10.88}, "method": "Learned potentials made this structure. NEP89 quenched the two films, and PET-MAD relaxed them, and then, with every mass set to 25 u, melted the middle of the stack at 5000 K, held it at 3200 K for 4.5 ps, cooled it to 1400 K in 9 ps and then to 100 K, and relaxed it. r²SCAN at 500 eV (PAW, Γ point, dipole correction) then relaxed it for up to 12 steps, towards 0.12 eV/Å. Atoms tagged 0 stayed where the potentials put them, and those tagged 2 moved as one body. The undoped stacks' and crystalline oxides' values were calculated beforehand in the DFT code, with the same PAW files. A threshold shift is the vacuum step of a blank, which is the same stack with a layer of HfO₂, less this stack's. Each film's order is measured by the strongest Bragg peak of its outermost 12 cations, which is 1 in a perfect crystal. With only that many atoms, even a glass has a sizeable peak by chance. They are mostly atoms that are held during the melt, so either film can be less ordered nearer the layer. A cell counts only if a chain of bonds to oxygen joins the silica to the hafnia. By our own rule, a bond is within 1.25 times the sum of two covalent radii, or 3.1 Å for Ag, Cd, Hg, Tl, Pb, Bi and Po. This test wasn't applied to the blank's cells, or to those of the check against measurements. The blank's layer has as many cations as this one. What HSE06 adds to the blank is taken from a blank with eight.", "check_against_measurements": "At this dose the method failed its check. With La, Al and Y, mean shifts from the blank were 0.37 V off, where predicting no shift gives 0.29, though the three came out in the measured order. From the stack with no layer, which wasn't the check's zero, they were 0.20 V off. The measured values were interpolated or scaled from other doses, and the other elements and quantities are unchecked at this one. No measured shift was compared for W.", "limits": "There is no silicon channel, gate metal or fixed charge, and the layer was put at the interface by hand. The potentials have no explicit long-range electrostatics. PET-MAD's energies favour large dipoles more than r²SCAN's do, so it probably exaggerates differences between layers. The slab's free faces can set its gap. The melt's height is fixed by an assumed volume for each oxide, which the added thickness mostly repeats.", "zero_of_the_shifts": "The blank only adds HfO₂ to HfO₂, which should shift nothing, yet its vacuum step lies 0.41 ± 0.05 V from that of the stack with no layer, for an unknown cause. So the zero of these shifts is unsure by about that much, and those from the blank were mostly more negative than the measured ones. This layer's mean shift is negative from the blank and positive from the stack with no layer, so the calculation doesn't show which way it moves a threshold.", "threshold_shift_of_all_cells_V": {"mean": -0.392, "standard_error": 0.086, "cells": 108, "mean_from_the_stack_with_no_layer": 0.01}, "r2SCAN": {"vacuum_step_hafnia_less_silica_eV": -0.983, "slab_gap_eV": 2.22, "highest_filled_state_shares": {"O": 0.95, "Si": 0.0, "Hf": 0.03, "W": 0.01}, "lowest_empty_state_shares": {"O": 0.39, "Si": 0.02, "Hf": 0.0, "W": 0.59}, "threshold_shift_V": -1.042, "largest_force_left_eV_per_angstrom": 0.112, "dopants": {"W": {"effective_coordination_number": 4.38, "oxygen_bond_angstrom": 1.828, "share_of_its_oxygens_on_Si": 0.15, "share_of_its_oxygens_on_Hf": 0.54}}, "strongest_Bragg_peak_of_the_outermost": {"Hf": 1.0, "Si": 0.66}, "fewest_bonds_to_cut_to_part_the_films": 6, "Si_O_Si_bridges": 44, "oxygens_on_one_Si": 8, "O_O_bonds": 0}, "structure_from_the_learned_potentials": {"cell_angstrom": [10.5, 10.5, 33.0], "elements": "O Si Si Si O O O Si O O O O O O O Si O O Si Si O O Si O O Si O O Si O Si O Si O Si O O O Si O O O O O Si Si O O O Si O O O O Si O O Si O O O O O Si O Si O Si Si Si O O O O O Hf O Hf O O Hf Hf Hf Hf Hf O O O Hf O O O O Hf O Hf O O O O O O O O O O O O O Hf O Hf Hf O Hf Hf O O O O Hf Hf O O O Hf O O Hf O Hf Hf Hf O O O Hf O O O O Hf O O O O O O O W O O O O O W O O W O W O O O O O O W O O O O O O O W O O O O O W O O W O O W W O W W", "tags": "111010100110101011000100100011101000011111101111011010101000010100111010111121111111212121222221221212221222122122211111211122211122221122122121111111111111111111111111111111111111111111111111", "positions_angstrom": [[10.238, 0.383, 11.888], [7.353, 8.862, 10.441], [2.514, 5.959, 13.618], [6.634, 8.382, 7.55], [7.327, 5.178, 15.24], [3.826, 2.789, 8.864], [8.94, 8.982, 10.211], [9.465, 2.589, 8.317], [0.504, 2.255, 7.853], [9.568, 9.224, 17.112], [3.151, 2.743, 11.399], [0.215, 10.23, 7.811], [4.23, 8.555, 10.728], [9.564, 5.928, 6.13], [6.519, 9.862, 11.397], [0.152, 10.073, 6.175], [0.612, 2.873, 11.864], [7.361, 4.86, 11.349], [8.408, 1.641, 5.88], [4.251, 2.934, 7.325], [5.741, 6.997, 7.551], [4.286, 10.408, 12.714], [5.97, 5.375, 7.472], [7.142, 5.053, 6.408], [4.843, 5.803, 10.792], [5.689, 0.572, 6.142], [8.088, 7.968, 7.006], [10.138, 7.206, 8.44], [0.074, 1.643, 10.944], [2.35, 4.361, 13.34], [6.017, 4.691, 10.468], [8.391, 1.663, 7.515], [4.269, 2.318, 10.332], [6.766, 9.087, 8.992], [2.854, 0.858, 6.188], [1.548, 0.157, 5.516], [4.211, 0.313, 5.472], [1.282, 1.014, 10.021], [10.015, 7.751, 10.031], [6.308, 7.497, 15.067], [5.566, 3.172, 10.765], [7.41, 3.168, 18.554], [2.22, 1.707, 13.568], [4.683, 4.481, 7.025], [8.065, 6.281, 11.62], [4.858, 7.592, 14.391], [5.173, 7.574, 12.81], [9.432, 2.21, 9.92], [3.076, 2.492, 6.263], [7.681, 6.651, 14.732], [9.503, 6.45, 10.879], [6.43, 4.784, 8.908], [7.079, 7.344, 10.886], [9.149, 4.119, 7.921], [4.259, 7.124, 11.551], [2.651, 0.53, 7.798], [2.566, 0.03, 15.863], [9.586, 7.378, 6.907], [9.504, 0.503, 5.482], [8.792, 3.213, 5.482], [6.974, 1.133, 5.292], [4.525, 0.721, 10.312], [6.045, 9.573, 6.637], [4.895, 9.97, 11.26], [5.433, 1.809, 7.179], [8.686, 4.574, 6.427], [0.694, 8.463, 10.959], [0.36, 9.42, 12.282], [2.078, 2.996, 12.549], [1.196, 0.878, 8.432], [8.077, 6.581, 13.171], [10.424, 8.464, 6.01], [6.553, 6.3, 22.712], [6.484, 10.476, 22.037], [10.311, 5.483, 21.116], [9.994, 9.522, 23.658], [10.185, 1.174, 25.893], [3.254, 2.917, 23.22], [4.87, 7.814, 23.974], [8.44, 7.778, 23.983], [6.614, 4.392, 23.604], [10.083, 3.208, 23.407], [8.455, 6.612, 21.818], [6.726, 8.814, 23.491], [6.685, 4.953, 27.282], [8.232, 2.527, 24.108], [4.936, 8.905, 27.646], [4.545, 4.905, 23.26], [4.936, 7.537, 26.176], [3.103, 3.549, 21.435], [3.18, 3.703, 25.696], [6.684, 6.421, 25.887], [10.188, 3.702, 25.699], [10.184, 4.952, 27.284], [3.182, 1.173, 25.89], [6.654, 1.269, 23.526], [4.932, 3.656, 27.646], [1.437, 8.902, 27.648], [10.491, 2.051, 19.324], [10.184, 6.421, 25.891], [7.522, 9.034, 18.755], [1.437, 3.655, 27.658], [1.434, 0.844, 27.708], [8.434, 0.848, 27.707], [1.199, 10.478, 20.79], [8.431, 6.1, 27.705], [6.692, 3.7, 25.698], [4.936, 0.846, 27.7], [0.847, 4.927, 23.44], [4.935, 2.287, 26.175], [6.692, 8.95, 25.692], [3.264, 10.363, 20.608], [1.434, 7.536, 26.173], [1.433, 6.098, 27.705], [8.435, 7.539, 26.174], [7.825, 4.446, 16.993], [3.388, 0.924, 22.463], [5.29, 3.95, 19.962], [10.281, 7.796, 22.326], [2.55, 6.315, 21.579], [10.185, 10.199, 27.279], [3.375, 9.702, 23.704], [6.528, 2.955, 22.145], [5.221, 6.753, 20.29], [3.186, 6.422, 25.891], [6.687, 10.202, 27.278], [10.187, 8.951, 25.692], [1.447, 2.512, 24.078], [4.542, 6.665, 22.292], [10.004, 1.024, 22.76], [1.434, 2.289, 26.182], [8.437, 2.291, 26.18], [3.184, 10.198, 27.277], [8.44, 3.656, 27.657], [5.277, 10.353, 24.126], [4.078, 2.855, 17.377], [3.184, 4.951, 27.282], [6.688, 1.173, 25.888], [2.167, 7.95, 16.525], [4.936, 6.098, 27.708], [8.438, 8.905, 27.649], [3.418, 3.402, 19.498], [3.184, 8.95, 25.691], [1.732, 7.364, 23.987], [1.85, 4.965, 16.544], [0.529, 2.902, 21.582], [3.598, 8.737, 21.965], [6.685, 2.639, 16.257], [7.948, 6.479, 17.7], [3.315, 9.14, 16.996], [0.071, 6.863, 17.61], [4.985, 0.148, 17.114], [5.137, 9.61, 19.942], [9.839, 8.803, 13.356], [7.579, 5.145, 20.526], [10.392, 3.972, 19.949], [3.526, 1.491, 19.629], [2.806, 6.69, 12.178], [1.1, 6.454, 22.59], [0.003, 0.245, 15.069], [3.053, 0.154, 14.073], [5.104, 2.526, 24.118], [4.441, 1.474, 14.774], [8.935, 10.473, 20.544], [1.806, 9.658, 13.124], [1.381, 9.953, 23.844], [4.11, 8.972, 14.901], [8.961, 7.834, 18.207], [8.974, 7.405, 15.406], [1.508, 4.135, 19.275], [8.097, 10.314, 23.951], [9.304, 7.544, 19.907], [2.772, 9.529, 18.625], [1.123, 6.428, 14.346], [4.686, 7.861, 17.537], [4.916, 6.346, 18.556], [9.736, 4.7, 16.019], [9.427, 4.494, 18.57], [8.79, 2.883, 20.901], [5.916, 5.215, 17.642], [7.819, 10.172, 14.986], [6.854, 10.01, 20.218], [3.398, 5.54, 18.629], [3.787, 6.349, 14.582], [9.361, 9.458, 15.152], [8.595, 4.885, 23.143], [7.367, 8.363, 21.489], [5.118, 1.798, 16.423], [7.042, 3.449, 20.268], [6.738, 1.247, 19.886], [0.528, 5.92, 16.097], [10.288, 1.081, 20.88]]}, "structure_after_r2SCAN": {"cell_angstrom": [10.5, 10.5, 33.0], "elements": "O Si Si Si O O O Si O O O O O O O Si O O Si Si O O Si O O Si O O Si O Si O Si O Si O O O Si O O O O O Si Si O O O Si O O O O Si O O Si O O O O O Si O Si O Si Si Si O O O O O Hf O Hf O O Hf Hf Hf Hf Hf O O O Hf O O O O Hf O Hf O O O O O O O O O O O O O Hf O Hf Hf O Hf Hf O O O O Hf Hf O O O Hf O O Hf O Hf Hf Hf O O O Hf O O O O Hf O O O O O O O W O O O O O W O O W O W O O O O O O W O O O O O O O W O O O O O W O O W O O W W O W W", "tags": "111010100110101011000100100011101000011111101111011010101000010100111010111121111111212121222221221212221222122122211111211122211122221122122121111111111111111111111111111111111111111111111111", "positions_angstrom": [[10.238, 0.285, 11.892], [7.359, 8.765, 10.428], [2.59, 5.765, 13.566], [6.634, 8.382, 7.55], [7.454, 4.838, 15.13], [3.826, 2.789, 8.864], [8.945, 8.908, 10.228], [9.465, 2.589, 8.317], [0.504, 2.255, 7.853], [9.588, 8.861, 17.143], [3.213, 2.49, 11.401], [0.215, 10.23, 7.811], [4.276, 8.396, 10.683], [9.564, 5.928, 6.13], [6.522, 9.726, 11.416], [0.152, 10.073, 6.175], [0.67, 2.744, 11.892], [7.392, 4.737, 11.31], [8.408, 1.641, 5.88], [4.251, 2.934, 7.325], [5.741, 6.997, 7.551], [4.242, 10.223, 12.63], [5.97, 5.375, 7.472], [7.142, 5.053, 6.408], [4.848, 5.636, 10.797], [5.689, 0.572, 6.142], [8.088, 7.968, 7.006], [10.138, 7.206, 8.44], [0.073, 1.557, 10.953], [2.49, 4.17, 13.28], [6.041, 4.565, 10.451], [8.391, 1.663, 7.515], [4.312, 2.181, 10.28], [6.766, 9.087, 8.992], [2.854, 0.858, 6.188], [1.548, 0.157, 5.516], [4.211, 0.313, 5.472], [1.278, 0.947, 10.019], [10.026, 7.689, 10.035], [6.377, 7.162, 15.056], [5.618, 3.03, 10.701], [7.42, 2.694, 18.405], [2.262, 1.54, 13.618], [4.683, 4.481, 7.025], [8.09, 6.162, 11.57], [4.952, 7.348, 14.347], [5.26, 7.394, 12.768], [9.454, 2.178, 9.923], [3.076, 2.492, 6.263], [7.764, 6.348, 14.695], [9.529, 6.359, 10.839], [6.43, 4.784, 8.908], [7.107, 7.224, 10.812], [9.149, 4.119, 7.921], [4.305, 6.981, 11.53], [2.651, 0.53, 7.798], [2.606, -0.26, 15.829], [9.586, 7.378, 6.907], [9.504, 0.503, 5.482], [8.792, 3.213, 5.482], [6.974, 1.133, 5.292], [4.585, 0.581, 10.216], [6.045, 9.573, 6.637], [4.908, 9.833, 11.198], [5.433, 1.809, 7.179], [8.686, 4.574, 6.427], [0.699, 8.384, 10.971], [0.335, 9.313, 12.303], [2.152, 2.796, 12.547], [1.196, 0.878, 8.432], [8.112, 6.429, 13.124], [10.424, 8.464, 6.01], [6.612, 5.702, 22.588], [6.549, 9.934, 21.936], [10.377, 4.912, 21.022], [10.059, 8.932, 23.55], [10.249, 0.561, 25.782], [3.306, 2.384, 23.156], [4.935, 7.22, 23.862], [8.484, 7.179, 23.862], [6.688, 3.817, 23.508], [10.166, 2.622, 23.308], [8.515, 6.047, 21.731], [6.78, 8.251, 23.39], [6.749, 4.34, 27.17], [8.309, 1.943, 24.002], [5.0, 8.292, 27.535], [4.604, 4.329, 23.177], [5.0, 6.924, 26.064], [3.15, 3.004, 21.367], [3.244, 3.089, 25.584], [6.748, 5.808, 25.776], [10.252, 3.089, 25.588], [10.248, 4.338, 27.173], [3.246, 0.56, 25.779], [6.728, 0.705, 23.422], [4.996, 3.043, 27.535], [1.501, 8.288, 27.536], [10.621, 1.494, 19.203], [10.248, 5.808, 25.78], [7.502, 8.475, 18.665], [1.5, 3.042, 27.547], [1.498, 0.231, 27.597], [8.498, 0.235, 27.596], [1.228, 9.891, 20.673], [8.495, 5.486, 27.594], [6.756, 3.087, 25.587], [5.0, 0.233, 27.589], [0.997, 4.292, 23.297], [4.999, 1.674, 26.064], [6.756, 8.337, 25.581], [3.294, 9.842, 20.54], [1.498, 6.923, 26.062], [1.497, 5.485, 27.594], [8.499, 6.925, 26.062], [7.914, 3.999, 16.859], [3.436, 0.368, 22.383], [5.348, 3.393, 19.905], [10.353, 7.206, 22.236], [2.629, 5.756, 21.44], [10.248, 9.585, 27.168], [3.438, 9.131, 23.609], [6.629, 2.397, 22.05], [5.29, 6.228, 20.155], [3.25, 5.809, 25.78], [6.751, 9.589, 27.166], [10.251, 8.338, 25.58], [1.501, 1.895, 23.977], [4.614, 6.077, 22.187], [10.051, 0.441, 22.62], [1.498, 1.676, 26.071], [8.5, 1.678, 26.069], [3.248, 9.585, 27.166], [8.504, 3.043, 27.546], [5.349, 9.769, 24.027], [4.247, 2.434, 17.343], [3.247, 4.338, 27.171], [6.752, 0.56, 25.777], [2.136, 7.64, 16.354], [5.0, 5.485, 27.597], [8.502, 8.292, 27.538], [3.468, 2.879, 19.44], [3.248, 8.337, 25.579], [1.803, 6.732, 23.87], [1.976, 4.682, 16.391], [0.572, 2.333, 21.464], [3.648, 8.183, 21.87], [6.831, 2.225, 16.085], [8.049, 5.993, 17.609], [3.341, 8.751, 16.883], [0.174, 6.488, 17.581], [5.097, -0.264, 17.026], [5.15, 9.081, 19.849], [9.825, 8.666, 13.367], [7.66, 4.566, 20.437], [10.444, 3.402, 19.827], [3.551, 0.972, 19.556], [2.851, 6.569, 12.163], [1.178, 5.844, 22.457], [-0.071, 0.037, 15.203], [3.084, -0.044, 14.056], [5.167, 1.94, 24.007], [4.521, 1.17, 14.731], [8.955, 9.941, 20.378], [1.772, 9.51, 13.151], [1.439, 9.348, 23.742], [4.189, 8.72, 14.846], [9.018, 7.365, 18.144], [9.053, 7.091, 15.394], [1.558, 3.614, 19.163], [8.164, 9.726, 23.856], [9.343, 7.021, 19.831], [2.8, 9.095, 18.513], [1.169, 6.176, 14.255], [4.643, 7.403, 17.394], [4.949, 5.885, 18.422], [9.853, 4.391, 15.919], [9.497, 3.937, 18.44], [8.852, 2.273, 20.71], [5.997, 4.779, 17.535], [7.78, 9.851, 15.088], [6.867, 9.468, 20.121], [3.471, 5.013, 18.531], [3.872, 6.117, 14.522], [9.354, 9.197, 15.215], [8.678, 4.309, 23.05], [7.391, 7.805, 21.38], [5.268, 1.391, 16.365], [7.099, 2.878, 20.141], [6.764, 0.716, 19.77], [0.625, 5.627, 16.014], [10.328, 0.516, 20.747]]}, "notes_on_the_results": {"note": "This is one small cell. Its step scatters from cell to cell by 0.6 to 1.2 V, depending on the layer, so only the mean of many is a prediction. A state's shares are as the DFT code divides it among the atoms, and another division would give other shares. In 25 of the 108 cells in the mean, cutting 3 bonds or fewer would part the two films. The other 83 have a mean shift of −0.36 ± 0.10 V."}, "run_times": ["melt and quench of 2 cells with the learned potential PET-MAD, 64 runs (192 atoms): 2,823 to 6,207 s each on 4 vCPUs (AMD EPYC, Intel Xeon).", "r²SCAN relaxation, 128 runs (192 atoms): 179 to 1,510 s each on 16 vCPUs (AMD EPYC, Intel Xeon).", "HSE06 single point, 4 runs (192 atoms): 663 to 1,367 s each on 16 vCPUs (AMD EPYC, Intel Xeon)."]}